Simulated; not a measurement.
{"subject": "A step of wet etching: the Si–O bond of Si(OH)₃–OB(OH)₃⁻, attacked in water by F⁻ with NH₄⁺, with 3 further water molecules", "context": "The cluster is a free molecule that stands for one site of borosilicate glass, with no lattice to hold it. The etchant is met in ammonium fluoride. Clusters and etchants are crossed systematically, so this needn't be a workable etch, and one step's rate isn't a film's etch rate.", "cluster_smiles": "O[B-](O)(O)[O:2][Si:1](O)(O)O", "etchant_smiles": "[F-:3].[NH4+]", "numbered_atoms": "1 is the centre, 2 leaves it, and 3 or an atom like it attacks. Protons on N, O, S and halogens are free to move, so the names are of the starting forms.", "total_charge": -1, "method": {"search": "A learned potential (OrbMol-v2), with a correction for the solvent that we fitted to DFT, searched at random for the complexes, intermediates and saddles, with protons passing directly or by way of the other molecules. It kept only paths on which the named etchant breaks the named bond, though a water may bind the centre too, and which leave the cluster's other bonds whole. So an attack by another of the molecules, on another bond or on a capping group may be faster. Most of that search ran on a quicker network that we taught to copy the potential, which then refined the lowest. All structures are closed shells, so no path by way of radicals, or of the solid's own electrons and holes, was searched.", "structures_and_vibrations": "B3LYP-D4 in PySCF, in a C-PCM continuum of water with SMD's radii (but at least 2 Å for metals), then converged the lowest candidates, followed each saddle downhill to both its ends by relaxations in short steps, and gave the vibrations, by differences of its forces. Its basis is def2-SVP on H to F, and def2-TZVP on heavier atoms without the main groups' f functions, with diffuse functions on N, chalcogens and halogens. Every structure, vibration and energy here is from DFT or beyond. ", "energies": "Final energies are single points by PySCF, in the def2-TZVPD basis with density fitting, in SMD's continuum of water at 25 °C, with SMD18's radii for Br and I and at least 2 Å for each metal. Elements past Kr have def2's scalar-relativistic core potentials, and there is no other relativity, no spin–orbit coupling and no counterpoise correction. The second continuum is C-PCM, with 1.2 times the van der Waals radii (1.32 Å for H, and at least 2.4 Å for metals) and no surface tensions. The values in a vacuum are on the same structures. There most ions with two or more negative charges don't bind their last electrons, which only the basis holds in. CCSD(T) is a composite estimate of its basis limit in a vacuum, with ωB97M-V's solvation energy added: Hartree–Fock in quadruple zeta, MP2's correlation extrapolated from triple and quadruple zeta (both by PySCF), and Psi4's DLPNO-CCSD(T) less its local MP2 in triple zeta, with its normal cut-offs, but for a tight one on pairs and looser ones on triples. The bases are jun-cc-pV(n+d)Z for H, B to F and Al to Cl, cc-pwCVnZ for the d block, and aug-cc-pwCVnZ less its highest diffuse shell for the heavier p block, with core potentials from Cu on. The d block's outer cores and the heavier p block's d shells are correlated, and other cores are frozen. On 14 small reactions of ours, the local approximation was 0.014 eV (0.6% of their mean size) from canonical CCSD(T) on average, and at most 0.04 eV (3%), and bound every complex a little too weakly.", "charges_and_bond_orders": "Charges, Wiberg's bond orders (both in intrinsic atomic orbitals) and frontier levels are ωB97M-V's in SMD. Atoms are numbered by their lines in that point's own structure, and angles are in degrees.", "free_energies": "A free energy adds to each method's energy the zero-point and thermal terms of a rigid rotor and harmonic oscillator, with Grimme's free-rotor entropy for soft modes, at 1 mol/L. Each state is the lowest arrangement that was found for it, with no symmetry number or entropy of conformers, so values are for one bond. Changes of conformer and of hydrogen bonds, the moves of protons away from an intermediate's centre or within the reactants' and products' complexes, and a metal's uptake of water are all taken to be fast.", "barriers_and_rates": "The barrier is the largest rise in free energy along the path, from the separate reactants, their complex, or any intermediate that is reached before that rise's top. B3LYP-D4, with estimated thermal terms, judges which minima off the path are so reached. But where such a minimum seemed deep enough to raise the barrier, and its way in lay within about 30 kJ/mol of that top, ωB97M-V at 25 °C settles it for all methods. Every method's barrier is along the path that is lowest by ωB97M-V, which needn't be its own lowest. Rates are Eyring's, with no tunnelling or recrossing. The continuum is that of pure water at 25 °C at every temperature, which is a rough stand-in for a hot or concentrated bath, and its own entropy is counted in the energy. Bringing molecules together costs a gas's entropy here, so a barrier from the separate reactants probably grows too fast with temperature, by roughly 15 kJ/mol in 100 K, and these rates give no reliable activation energy."}, "known_errors": "These calculations missed their check against measurements, in every method. On 31 measured rates of molecules in water, ωB97M-V's barriers are 13 kJ/mol (17%) off on average, which is over a hundredfold in rate. It orders 49 of 53 clearly different pairs of molecules' rates rightly, but its differences are about as far off as the measured ones are large. Against 19 etch rates of Si, Ge and their compounds, each taken as one site's barrier, it's 27 kJ/mol (30%) off, and orders only 16 of 21 clear pairs rightly, so it doesn't predict selectivities. Its 22 activation energies are 30 kJ/mol (51%) too low on average. No molecule tested an oxidation, fluoride's attack on Si, or any bond of Si or Ge but Si–O, and nothing tested HfO₂, ZrO₂, a low-k film or any III–V compound but AlN. For Si–O bonds, ωB97M-V's barriers are 13 kJ/mol (19%) too high on average for four methylsiloxanes with H₃O⁺ and OH⁻, but 30 (30%) too low against six etch rates of silica. In our own tests, three new searches in place of the one, with an earlier and less thorough way of following them up, moved 102 barriers by 4 kJ/mol (6%) on average, 13 of them by over 10, and by at most 26. Converging and vibrating the structures again in a triple-zeta basis on every atom moved 21 smaller cases' barriers by 1.2 kJ/mol (1.4%) on average, and by at most 4. The forces leave out the grid's response. Adding it, on a finer grid, moved 34 structures' free energies by 0.3 kJ/mol on average (0.4% of a typical barrier), and by at most 3.", "separate_reactants": {"about": "The zero of every level is the cluster alone at 1 mol/L, and the etchant together with its waters at 1 mol/L, each in the continuum. That leaves out the coming together of F⁻ and NH₄⁺ from a dilute bath, whose free energy is −6 kJ/mol by ωB97M-V at 1 mol/L, from three waters round each. The etchant's waters are arranged as in a further search, for forms with fewer hydrogen bonds, whose softer vibrations lower the free energy. ", "cluster": {"centre": "Si6", "centre's_charge": 1.94, "centre's_neighbours": [{"atoms": "Si6–O5", "group": "O(B), which leaves", "length_ang": 1.614, "bond_order": 0.78, "charge": -0.95, "hydrogen_bonds_accepted": 0}, {"atoms": "Si6–O7", "group": "OH", "length_ang": 1.648, "bond_order": 0.73, "charge": -0.95, "hydrogen_bonds_accepted": 0, "angle_from_the_leaving_atom": 108}, {"atoms": "Si6–O8", "group": "OH", "length_ang": 1.643, "bond_order": 0.74, "charge": -0.92, "hydrogen_bonds_accepted": 0, "angle_from_the_leaving_atom": 112}, {"atoms": "Si6–O9", "group": "OH", "length_ang": 1.647, "bond_order": 0.72, "charge": -0.92, "hydrogen_bonds_accepted": 0, "angle_from_the_leaving_atom": 114}], "highest_filled_eV": -10.25, "lowest_empty_eV": 0.654}, "etchant_with_its_waters": {"molecules": "F⁻ + NH₄⁺ + 3 H₂O", "highest_filled_eV": -11.274, "imaginary_modes_counted_as_real_per_cm": ["50i", "33i", "23i", "15i"]}}, "mechanism": "associative: the centre takes a new group, and the bond breaks afterwards", "lowest_path_found": [{"point": "the reactants' complex", "molecules": "BSiH₆O₇⁻ + F⁻ + NH₄⁺ + 3 H₂O", "free_energy_at_25_C_kJ_per_mol": {"ωB97M-V": 15.5, "PBE0-D3(BJ)": 6.9, "r²SCAN-D4": 3.5, "LC-ωPBE-D3(BJ)": 21.2, "ωB97M-V in C-PCM": -5.1}, "energy_without_thermal_terms_by_ωB97M-V_kJ_per_mol": -80.2, "centre": "Si6", "centre's_charge": 1.92, "centre's_neighbours": [{"atoms": "Si6–O5", "group": "O(B), which leaves", "length_ang": 1.617, "bond_order": 0.76, "charge": -0.92, "hydrogen_bonds_accepted": 0}, {"atoms": "Si6–O7", "group": "OH", "length_ang": 1.641, "bond_order": 0.75, "charge": -0.94, "hydrogen_bonds_accepted": 0, "angle_from_the_leaving_atom": 113}, {"atoms": "Si6–O8", "group": "OH", "length_ang": 1.663, "bond_order": 0.69, "charge": -0.92, "hydrogen_bonds_accepted": 1, "angle_from_the_leaving_atom": 107}, {"atoms": "Si6–O9", "group": "OH", "length_ang": 1.627, "bond_order": 0.79, "charge": -0.96, "hydrogen_bonds_accepted": 0, "angle_from_the_leaving_atom": 112}]}, {"point": "saddle 1", "what": "Between the two ends of its descents, Si6–F10 forms.", "unstable_mode_per_cm": "152i", "that_mode_mostly_changes": ["Si6–F10"], "free_energy_at_25_C_kJ_per_mol": {"ωB97M-V": 56.0, "PBE0-D3(BJ)": 59.2, "r²SCAN-D4": 49.0, "LC-ωPBE-D3(BJ)": 66.2, "ωB97M-V in C-PCM": 43.9}, "energy_without_thermal_terms_by_ωB97M-V_kJ_per_mol": -39.9, "centre": "Si6", "centre's_charge": 1.89, "centre's_neighbours": [{"atoms": "Si6–O5", "group": "O(B), which leaves", "length_ang": 1.622, "bond_order": 0.75, "charge": -0.91, "hydrogen_bonds_accepted": 0}, {"atoms": "Si6–O7", "group": "OH", "length_ang": 1.714, "bond_order": 0.61, "charge": -0.92, "hydrogen_bonds_accepted": 1, "angle_from_the_leaving_atom": 100}, {"atoms": "Si6–O8", "group": "OH", "length_ang": 1.666, "bond_order": 0.72, "charge": -0.92, "hydrogen_bonds_accepted": 0, "angle_from_the_leaving_atom": 116}, {"atoms": "Si6–O9", "group": "OH", "length_ang": 1.672, "bond_order": 0.68, "charge": -0.89, "hydrogen_bonds_accepted": 1, "angle_from_the_leaving_atom": 120}, {"atoms": "Si6–F10", "group": "F", "length_ang": 2.085, "bond_order": 0.27, "charge": -0.67, "hydrogen_bonds_accepted": 2, "angle_from_the_leaving_atom": 87}]}, {"point": "intermediate 1", "what": "an adduct", "molecules": "BSiH₆O₇F²⁻ + NH₄⁺ + 3 H₂O", "free_energy_at_25_C_kJ_per_mol": {"ωB97M-V": 47.1, "PBE0-D3(BJ)": 47.6, "r²SCAN-D4": 40.3, "LC-ωPBE-D3(BJ)": 53.9, "ωB97M-V in C-PCM": 31.5}, "energy_without_thermal_terms_by_ωB97M-V_kJ_per_mol": -43.9, "centre": "Si6", "centre's_charge": 1.89, "centre's_neighbours": [{"atoms": "Si6–O5", "group": "O(B), which leaves", "length_ang": 1.72, "bond_order": 0.57, "charge": -0.88, "hydrogen_bonds_accepted": 1}, {"atoms": "Si6–O7", "group": "OH", "length_ang": 1.699, "bond_order": 0.65, "charge": -0.89, "hydrogen_bonds_accepted": 1, "angle_from_the_leaving_atom": 91}, {"atoms": "Si6–O8", "group": "OH", "length_ang": 1.675, "bond_order": 0.71, "charge": -0.95, "hydrogen_bonds_accepted": 0, "angle_from_the_leaving_atom": 96}, {"atoms": "Si6–O9", "group": "OH", "length_ang": 1.702, "bond_order": 0.65, "charge": -0.9, "hydrogen_bonds_accepted": 1, "angle_from_the_leaving_atom": 90}, {"atoms": "Si6–F10", "group": "F", "length_ang": 1.775, "bond_order": 0.45, "charge": -0.68, "hydrogen_bonds_accepted": 0, "angle_from_the_leaving_atom": 176}]}, {"point": "saddle 2", "what": "Between the two ends of its descents, H24 moves from N11 to O5.", "unstable_mode_per_cm": "734i", "that_mode_mostly_changes": ["N11–H24", "O5–H24"], "free_energy_at_25_C_kJ_per_mol": {"ωB97M-V": 46.8, "PBE0-D3(BJ)": 44.7, "r²SCAN-D4": 35.7, "LC-ωPBE-D3(BJ)": 52.5, "ωB97M-V in C-PCM": 27.9}, "energy_without_thermal_terms_by_ωB97M-V_kJ_per_mol": -35.5, "note": "By ωB97M-V, with the thermal terms, it lies under a neighbouring minimum, and so is no barrier from that side.", "centre": "Si6", "centre's_charge": 1.9, "centre's_neighbours": [{"atoms": "Si6–O5", "group": "OH(B), which leaves", "length_ang": 1.782, "bond_order": 0.49, "charge": -0.8, "hydrogen_bonds_accepted": 0}, {"atoms": "Si6–O7", "group": "OH", "length_ang": 1.692, "bond_order": 0.66, "charge": -0.89, "hydrogen_bonds_accepted": 1, "angle_from_the_leaving_atom": 88}, {"atoms": "Si6–O8", "group": "OH", "length_ang": 1.669, "bond_order": 0.71, "charge": -0.92, "hydrogen_bonds_accepted": 1, "angle_from_the_leaving_atom": 94}, {"atoms": "Si6–O9", "group": "OH", "length_ang": 1.687, "bond_order": 0.68, "charge": -0.89, "hydrogen_bonds_accepted": 1, "angle_from_the_leaving_atom": 89}, {"atoms": "Si6–F10", "group": "F", "length_ang": 1.74, "bond_order": 0.48, "charge": -0.66, "hydrogen_bonds_accepted": 0, "angle_from_the_leaving_atom": 177}], "other_changing_bonds": [{"atoms": "O5–H24", "length_ang": 1.179, "bond_order": 0.43}, {"atoms": "N11–H24", "length_ang": 1.324, "bond_order": 0.4}], "other_imaginary_modes_counted_as_real_per_cm": ["32i"]}, {"point": "intermediate 2", "what": "an adduct", "molecules": "BSiH₇O₇F⁻ + NH₃ + 3 H₂O", "free_energy_at_25_C_kJ_per_mol": {"ωB97M-V": 47.9, "PBE0-D3(BJ)": 49.4, "r²SCAN-D4": 42.4, "LC-ωPBE-D3(BJ)": 57.5, "ωB97M-V in C-PCM": 25.6}, "energy_without_thermal_terms_by_ωB97M-V_kJ_per_mol": -39.8, "centre": "Si6", "centre's_charge": 1.9, "centre's_neighbours": [{"atoms": "Si6–O5", "group": "OH(B), which leaves", "length_ang": 1.869, "bond_order": 0.42, "charge": -0.74, "hydrogen_bonds_accepted": 0}, {"atoms": "Si6–O7", "group": "OH", "length_ang": 1.689, "bond_order": 0.66, "charge": -0.9, "hydrogen_bonds_accepted": 1, "angle_from_the_leaving_atom": 85}, {"atoms": "Si6–O8", "group": "OH", "length_ang": 1.661, "bond_order": 0.73, "charge": -0.94, "hydrogen_bonds_accepted": 0, "angle_from_the_leaving_atom": 91}, {"atoms": "Si6–O9", "group": "OH", "length_ang": 1.665, "bond_order": 0.7, "charge": -0.92, "hydrogen_bonds_accepted": 1, "angle_from_the_leaving_atom": 91}, {"atoms": "Si6–F10", "group": "F", "length_ang": 1.712, "bond_order": 0.5, "charge": -0.66, "hydrogen_bonds_accepted": 0, "angle_from_the_leaving_atom": 176}]}, {"point": "saddle 3", "what": "Between the two ends of its descents, Si6–O5 breaks.", "unstable_mode_per_cm": "139i", "that_mode_mostly_changes": ["O5–Si6"], "free_energy_at_25_C_kJ_per_mol": {"ωB97M-V": 54.9, "PBE0-D3(BJ)": 56.7, "r²SCAN-D4": 50.1, "LC-ωPBE-D3(BJ)": 68.1, "ωB97M-V in C-PCM": 33.1}, "energy_without_thermal_terms_by_ωB97M-V_kJ_per_mol": -30.2, "centre": "Si6", "centre's_charge": 1.93, "centre's_neighbours": [{"atoms": "Si6–O5", "group": "OH(B), which leaves", "length_ang": 2.254, "bond_order": 0.23, "charge": -0.77, "hydrogen_bonds_accepted": 0}, {"atoms": "Si6–O7", "group": "OH", "length_ang": 1.637, "bond_order": 0.76, "charge": -0.94, "hydrogen_bonds_accepted": 0, "angle_from_the_leaving_atom": 86}, {"atoms": "Si6–O8", "group": "OH", "length_ang": 1.654, "bond_order": 0.73, "charge": -0.92, "hydrogen_bonds_accepted": 0, "angle_from_the_leaving_atom": 82}, {"atoms": "Si6–O9", "group": "OH", "length_ang": 1.645, "bond_order": 0.73, "charge": -0.91, "hydrogen_bonds_accepted": 1, "angle_from_the_leaving_atom": 85}, {"atoms": "Si6–F10", "group": "F", "length_ang": 1.656, "bond_order": 0.54, "charge": -0.63, "hydrogen_bonds_accepted": 0, "angle_from_the_leaving_atom": 176}]}, {"point": "the products' complex", "molecules": "BH₄O₄⁻ + SiH₂O₃F⁻ + NH₄⁺ + 3 H₂O", "free_energy_at_25_C_kJ_per_mol": {"ωB97M-V": 42.8, "PBE0-D3(BJ)": 31.2, "r²SCAN-D4": 28.7, "LC-ωPBE-D3(BJ)": 48.7, "ωB97M-V in C-PCM": 27.0}, "energy_without_thermal_terms_by_ωB97M-V_kJ_per_mol": -43.7, "centre": "Si6", "centre's_charge": 1.92, "centre's_neighbours": [{"atoms": "Si6–O5", "group": "OH(B), which leaves", "length_ang": 4.293, "bond_order": 0, "charge": -0.79, "hydrogen_bonds_accepted": 1}, {"atoms": "Si6–O7", "group": "O", "length_ang": 1.579, "bond_order": 0.98, "charge": -1.1, "hydrogen_bonds_accepted": 2}, {"atoms": "Si6–O8", "group": "OH", "length_ang": 1.647, "bond_order": 0.72, "charge": -0.93, "hydrogen_bonds_accepted": 1}, {"atoms": "Si6–O9", "group": "OH", "length_ang": 1.637, "bond_order": 0.75, "charge": -0.96, "hydrogen_bonds_accepted": 0}, {"atoms": "Si6–F10", "group": "F", "length_ang": 1.642, "bond_order": 0.57, "charge": -0.61, "hydrogen_bonds_accepted": 0}]}], "barrier": {"at_25_C_kJ_per_mol": {"ωB97M-V": 56.0, "PBE0-D3(BJ)": 59.2, "r²SCAN-D4": 50.1, "LC-ωPBE-D3(BJ)": 68.1, "ωB97M-V in C-PCM": 48.9}, "range_over_the_methods_kJ_per_mol": 19.2, "that_range_as_percent_of_ωB97M-V's_barrier": 34, "by_ωB97M-V_it_runs": "from the separate reactants to saddle 1", "its_parts_by_ωB97M-V_kJ_per_mol": {"energy_in_a_vacuum": -134.6, "the_continuum": 94.7, "zero_point_energy": 23.3, "thermal_enthalpy": -11.2, "minus_T_times_entropy": 83.8}, "the_same_rise_by_the_structures'_B3LYP-D4_kJ_per_mol": 65.4}, "rates": [{"celsius": 25, "barrier_by_ωB97M-V_kJ_per_mol": 56.0, "log10_of_the_rate_per_second_with_1_mol_per_L_of_etchant_with_its_parts_together": {"ωB97M-V": 3.0, "PBE0-D3(BJ)": 2.4, "r²SCAN-D4": 4.0, "LC-ωPBE-D3(BJ)": 0.9, "ωB97M-V in C-PCM": 4.2}}, {"celsius": 80, "barrier_by_ωB97M-V_kJ_per_mol": 70.2, "log10_of_the_rate_per_second_with_1_mol_per_L_of_etchant_with_its_parts_together": {"ωB97M-V": 2.5, "PBE0-D3(BJ)": 2.0, "r²SCAN-D4": 3.5, "LC-ωPBE-D3(BJ)": 0.8, "ωB97M-V in C-PCM": 4.3}}], "net_reaction": {"about": "That bond's reaction with the neutral reagent, between separate molecules in the continuum with no explicit water, each at 1 mol/L but for water, which is pure. Against eight measured equilibria, ωB97M-V's net reactions are 28 kJ/mol (109%) too favourable for the four in which HF replaces a borate's OH, and 6 (47%) off on average for the rest. Against the NBS tables (Wagman et al., J. Phys. Chem. Ref. Data 11, Suppl. 2, 1982), ωB97M-V in SMD hydrates a lone HF 14 kJ/mol (43%) too weakly, and a water 4 kJ/mol (16%) too strongly, which by itself makes the side with HF too high.", "smiles": "F + O[B-](O)(O)O[Si](O)(O)O >> O[B-](O)(O)O + O[Si](O)(O)F", "free_energy_at_25_C_kJ_per_mol": {"ωB97M-V": -22.9, "PBE0-D3(BJ)": -22.2, "r²SCAN-D4": -24.3, "LC-ωPBE-D3(BJ)": -22.4, "CCSD(T)": -24.1, "ωB97M-V in C-PCM": -12.1}, "energy_without_thermal_terms_by_ωB97M-V_kJ_per_mol": -8.0}, "starts_in_the_search": 10611, "series": ["Si(OH)₃ bound to a glass's dopant through O, in which what changes is the group that leaves", "Si(OH)₃–OB(OH)₃⁻ with each etchant"], "structures_ang": {"the separate cluster": ["O 0.660 1.248 1.490", "B -0.306 0.171 1.247", "O -1.545 0.783 0.691", "O -0.539 -0.553 2.501", "O 0.184 -0.794 0.209", "Si 0.475 -0.448 -1.340", "O -0.612 0.690 -1.827", "O 0.408 -1.780 -2.300", "O 2.016 0.052 -1.638", "H 1.458 0.896 1.908", "H -1.823 1.538 1.226", "H -1.114 -1.315 2.348", "H -1.157 0.959 -1.045", "H -0.431 -2.262 -2.340", "H 2.328 0.815 -1.130"], "the reactants' complex": ["O -0.883 0.690 -2.718", "B -0.009 0.263 -1.600", "O -0.508 -1.074 -1.165", "O 1.409 0.232 -2.003", "O -0.059 1.188 -0.461", "Si -1.028 1.314 0.827", "O -2.272 2.355 0.580", "O -1.609 -0.211 1.150", "O -0.249 1.906 2.126", "F 1.838 0.557 2.654", "N 2.751 -0.481 0.379", "O 0.219 -1.531 2.898", "O -3.260 1.663 -1.867", "O 0.971 -2.767 0.477", "H -0.477 1.428 -3.195", "H -0.941 -1.541 -1.893", "H 1.560 -0.423 -2.698", "H -2.751 2.182 -0.271", "H 2.426 0.029 1.246", "H 0.598 1.416 2.374", "H 2.343 -0.074 -0.494", "H 2.395 -1.453 0.438", "H -1.405 -0.794 0.378", "H 3.773 -0.480 0.326", "H -0.548 -1.133 2.436", "H 0.883 -0.795 2.892", "H -3.888 0.927 -1.823", "H -2.418 1.267 -2.224", "H 0.437 -2.214 -0.141", "H 0.704 -2.447 1.370"], "saddle 1": ["O -0.985 -1.469 -0.284", "B 0.349 -1.321 0.332", "O 1.364 -1.810 -0.634", "O 0.445 -2.107 1.607", "O 0.648 0.053 0.716", "Si 0.095 1.553 0.435", "O 1.532 2.314 -0.105", "O -0.118 2.522 1.773", "O -0.704 1.896 -0.993", "F -1.790 0.837 0.966", "N -1.348 -0.712 3.123", "O 0.498 1.017 -3.348", "O 2.685 0.324 -1.742", "O -1.057 -1.330 -3.025", "H -1.566 -0.781 0.090", "H 0.947 -2.289 -1.362", "H 0.254 -3.041 1.442", "H 2.186 2.459 0.593", "H -0.929 2.321 2.261", "H -1.618 1.577 -0.980", "H -0.646 -1.361 2.666", "H -0.909 -0.203 3.896", "H -1.654 -0.040 2.378", "H -2.148 -1.241 3.481", "H 0.033 1.424 -2.582", "H 1.351 0.734 -2.944", "H 2.394 1.060 -1.157", "H 2.248 -0.471 -1.343", "H -1.055 -1.375 -2.037", "H -0.505 -0.541 -3.223"], "intermediate 1": ["O 1.786 -1.264 0.149", "B 0.860 -0.457 0.983", "O -0.147 -1.337 1.669", "O 1.606 0.241 2.065", "O 0.149 0.428 0.087", "Si -0.271 2.092 -0.029", "O 0.675 2.253 -1.432", "O 0.335 2.538 1.467", "O -1.910 1.672 -0.219", "F -0.760 3.785 -0.244", "N -0.794 -1.073 -1.887", "O 2.706 0.410 -1.835", "O -2.673 -0.224 1.652", "O -1.226 -3.181 -0.003", "H 2.314 -1.868 0.688", "H 0.236 -1.760 2.450", "H 2.495 0.470 1.759", "H 0.653 3.145 -1.805", "H 0.810 1.780 1.882", "H -2.474 2.448 -0.345", "H -1.028 -1.964 -1.403", "H -0.089 -1.244 -2.610", "H -1.633 -0.678 -2.321", "H -0.406 -0.406 -1.135", "H 2.468 -0.242 -1.135", "H 2.011 1.100 -1.737", "H -2.492 0.474 0.982", "H -1.796 -0.660 1.747", "H -0.803 -2.563 0.653", "H -0.602 -3.916 -0.094"], "saddle 2": ["O 1.917 -1.217 0.507", "B 0.490 -1.189 0.872", "O -0.175 -2.497 0.709", "O 0.379 -0.706 2.265", "O -0.190 -0.281 -0.090", "Si -0.828 1.383 -0.087", "O 0.135 1.703 -1.441", "O -0.268 1.721 1.448", "O -2.374 0.751 -0.324", "F -1.470 2.997 -0.183", "N -0.567 -1.415 -2.289", "O 2.345 2.828 1.329", "O 2.763 1.018 -0.807", "O -2.877 -1.841 0.612", "H 2.451 -1.641 1.193", "H 0.197 -3.157 1.311", "H -0.449 -1.012 2.662", "H 0.011 2.600 -1.784", "H 0.039 0.902 1.915", "H -3.062 1.427 -0.404", "H 0.280 -1.875 -2.631", "H -0.863 -0.743 -3.001", "H -1.297 -2.128 -2.212", "H -0.360 -0.819 -1.125", "H 2.639 2.243 0.596", "H 1.411 2.557 1.452", "H 2.548 0.188 -0.313", "H 1.886 1.291 -1.157", "H -2.762 -0.922 0.286", "H -1.951 -2.167 0.692"], "intermediate 2": ["O 1.026 -1.436 1.464", "B -0.304 -0.871 1.213", "O -1.345 -1.890 0.997", "O -0.654 0.043 2.308", "O -0.208 -0.133 -0.093", "Si -0.228 1.643 -0.677", "O 1.147 1.225 -1.565", "O -1.734 1.437 -1.347", "O -0.066 2.196 0.885", "F -0.152 3.245 -1.275", "N 0.041 -1.826 -2.097", "O 2.979 -0.013 0.153", "O 2.672 2.397 1.611", "O -3.154 -0.893 -0.752", "H 1.116 -1.749 2.375", "H -1.513 -2.415 1.791", "H -1.615 0.116 2.399", "H 1.483 1.959 -2.100", "H -2.196 0.595 -1.133", "H -0.246 1.496 1.563", "H -0.432 -2.714 -1.918", "H 1.018 -2.045 -2.302", "H -0.361 -1.443 -2.956", "H -0.103 -0.801 -0.881", "H 2.342 -0.563 0.671", "H 2.411 0.387 -0.542", "H 1.717 2.467 1.400", "H 2.923 1.557 1.166", "H -3.983 -0.670 -0.303", "H -2.581 -1.302 -0.054"], "saddle 3": ["O 0.326 -2.299 0.607", "B -0.548 -1.235 1.138", "O -1.613 -1.863 1.928", "O 0.221 -0.258 1.978", "O -1.054 -0.463 -0.010", "Si -0.867 1.657 -0.752", "O 0.240 1.072 -1.806", "O -2.474 1.430 -1.067", "O -0.382 1.997 0.782", "F -0.855 3.219 -1.301", "N -1.661 -1.997 -2.199", "O 2.798 0.445 1.194", "O 1.936 -0.929 -1.097", "O 2.120 3.176 0.895", "H 0.752 -2.793 1.321", "H -2.240 -1.197 2.244", "H 0.089 -0.421 2.922", "H 0.776 0.276 -1.549", "H -2.815 0.586 -0.736", "H -0.183 1.201 1.350", "H -2.641 -2.280 -2.263", "H -1.105 -2.854 -2.242", "H -1.453 -1.469 -3.050", "H -1.275 -1.056 -0.789", "H 2.696 1.413 1.065", "H 1.917 0.163 1.538", "H 1.380 -1.529 -0.536", "H 2.414 -0.402 -0.418", "H 2.317 3.541 0.019", "H 1.185 2.868 0.834"], "the products' complex": ["O 3.418 -1.724 -2.070", "B 2.209 -1.078 -1.546", "O 1.552 -0.388 -2.685", "O 2.535 -0.139 -0.437", "O 1.240 -2.017 -0.957", "Si -0.673 1.814 -0.649", "O -2.044 1.798 0.134", "O 0.645 1.517 0.292", "O -0.672 0.822 -1.951", "F -0.408 3.324 -1.238", "N -0.671 -1.707 1.064", "O 0.117 0.461 2.779", "O -3.142 -0.595 0.201", "O -2.320 1.791 2.743", "H 3.907 -2.156 -1.356", "H 2.174 0.184 -3.155", "H 3.323 0.377 -0.656", "H 0.924 -2.641 -1.624", "H 1.372 0.898 -0.034", "H 0.187 0.401 -2.249", "H -1.595 -1.400 0.685", "H -0.774 -2.621 1.515", "H -0.358 -1.004 1.769", "H 0.038 -1.780 0.292", "H -0.751 0.897 2.947", "H 0.410 0.901 1.946", "H -2.766 0.339 0.129", "H -3.415 -0.830 -0.698", "H -2.251 2.701 3.066", "H -2.210 1.854 1.742"]}, "run_times": ["search by a learned potential (OrbMol-v2) plus a model of solvation (30 atoms): 1,058 s on 32 vCPUs (AMD EPYC).", "convergence of saddles, with the descents to their ends, by B3LYP-D4 in C-PCM water, in PySCF, 3 runs (30 atoms): 857 to 1,164 s each on 16 vCPUs (AMD EPYC, Intel Xeon).", "relaxation of the lowest candidates by B3LYP-D4 in C-PCM water, in PySCF, 4 runs (30 atoms): 277 to 703 s each on 16 vCPUs (AMD EPYC, Intel Xeon).", "vibrations by B3LYP-D4 in C-PCM water, in PySCF, 7 runs (30 atoms): 637 to 1,002 s each on 32 vCPUs (AMD EPYC, Intel Xeon).", "search by a learned potential (OrbMol-v2) plus a model of solvation, 2 runs (15 atoms): 170 to 397 s each on 16 vCPUs (AMD EPYC).", "relaxation of the lowest candidates by B3LYP-D4 in C-PCM water, in PySCF, 5 runs (2 to 15 atoms): 12 to 198 s each on 4 vCPUs (AMD EPYC, Intel Xeon).", "vibrations by B3LYP-D4 in C-PCM water, in PySCF (15 atoms): 179 s on 16 vCPUs (AMD EPYC).", "vibrations by B3LYP-D4 in C-PCM water, in PySCF, 4 runs (2 to 15 atoms): 7 to 250 s each on 4 vCPUs (AMD EPYC).", "search by a learned potential (OrbMol-v2) plus a model of solvation, 3 runs (2 to 9 atoms): 11 to 204 s each on 4 vCPUs (AMD EPYC).", "def2-TZVPD single points in PySCF, in four functionals in SMD water, and in ωB97M-V also in C-PCM and a vacuum, 7 runs (30 atoms): 781 to 1,028 s each on 8 vCPUs (AMD EPYC, Intel Xeon).", "def2-TZVPD single points in PySCF, in four functionals in SMD water, and in ωB97M-V also in C-PCM and a vacuum, 5 runs (2 to 15 atoms): 11 to 300 s each on 4 vCPUs (AMD EPYC)."]}